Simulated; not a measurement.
{"formula": "BaCa3Zn3", "space_group": "R-3m", "property": "plasma frequency and Fermi velocity", "method": {"name": "r²SCAN", "program": "The DFT code and BoltzTraP2 26.3.1", "known_error": "In our tests on 28 metals, its plasma frequencies missed the measured ones by 13% in the median and were mostly too high, most of all in the magnets Fe and FeSn, at 1.7 and 2.6 times the measured."}, "notes": ["BoltzTraP2 interpolated the bands from 2784 irreducible k-points. The sums over the Fermi surface are at 300 K, without spin–orbit coupling. The plasma frequency is Drude's, unscreened. All electrons are taken to have one mean free path λ, which isn't calculated. Correlations that make electrons heavier are left out.", "These are the figures of the magnetic order that is given, and can change much with that order."], "caution": "The crystal's structure or ground state is in some doubt; see the notes after the results.", "structure": {"cell": {"a": 7.841, "c": 24.504}, "sites": [["Ba", "6c", 0, 0, 0.0761], ["Ca", "18h", 0.1674, 0.8326, 0.2332], ["Zn", "18h", 0.1135, 0.8865, 0.6664]], "relaxed_in": "r²SCAN", "starting_structure": "a calculated one from the Alexandria database"}, "values": {"plasma_frequency_eV": 2.44, "rms_fermi_velocity_1e5_m_per_s": 3.74, "resistivity_times_mean_free_path_1e-16_ohm_m2": 34.1, "lowest_plasma_frequency_eV": 2.35, "highest_plasma_frequency_eV": 2.49, "resistivity_times_mean_free_path_along_best_axis_1e-16_ohm_m2": 32.9, "resistivity_times_mean_free_path_along_worst_axis_1e-16_ohm_m2": 34.8, "spin_polarisation_of_current_percent": 14}, "ground_state": {"method": "r²SCAN", "program": "dft", "energy_above_hull_meV_per_atom": 81, "magnetic_order": "ferromagnetic", "kind_of_order_is_decided_in_this_method": false}, "notes_on_the_results": {"notes": ["The plasma frequency is 2.49 eV in the ab plane and 2.35 along c, with a root mean square of 2.44.", "The resistivity times λ is 34.8 × 10⁻¹⁶ Ω m² in the ab plane and 32.9 along c, with a harmonic mean of 34.1.", "The mean plasma frequency is 1.84 eV for the majority spin and 1.61 eV for the minority spin, which add in squares. In these sums the two spins have 0.29 and 0.21 states per eV and atom, with root-mean-square velocities of 3.70 and 3.80 × 10⁵ m/s. With one relaxation time, the current's spin polarisation is 14%, in favour of the majority spin.", "The remaining notes are on the crystal's structure and ground state.", "The magnetic order is undecided, since no order with opposed spins was tried. DFT often gives a metal weak moments that the real one lacks, so this one's may not be real."]}, "run_times": {"this_property": ["r²SCAN single point with band energies, 14 runs (14 atoms, 200 k-points, spin-polarised): from 34 s (bands at 28 k-points) to 2.3 min (bands at 928 k-points) on 16 vCPUs, summing to 22 min.", "BoltzTraP2, band interpolation and Boltzmann transport, 6 runs (14 atoms): from 3 s (17 bands, 28 irreducible k-points) to 58 s (19 bands, 2,784 irreducible k-points) on 4 vCPUs (AMD EPYC), summing to 86 s.", "Together these used 5.9 vCPU-hours."]}}